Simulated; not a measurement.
{"formula": "Sr2Zn4Ga", "space_group": "P2_1/m", "property": "electric field gradients and quadrupole couplings", "method": {"name": "r²SCAN", "program": "dft", "known_error": "In our tests on 74 crystals, 83 quadrupole couplings of various elements lay typically 10% from the measured ones, and within 25% four times in five, though small ones can be far off."}, "notes": ["The gradients are for atoms at rest. Vzz is the tensor's principal value of largest size. A coupling is the size of eQVzz/h, for the isotope's tabulated quadrupole moment Q (Stone, IAEA, INDC(NDS)-0833, 2021). A site's number counts its element's sites in the structure's order."], "values": {"sites": {"Sr1": {"Vzz_1e21_V_per_m2": 3.17, "asymmetry": 0.77, "isotope": "87Sr", "quadrupole_coupling_size_MHz": 23.4, "highest_NQR_line_MHz": 3.71}, "Sr2": {"Vzz_1e21_V_per_m2": 3.63, "asymmetry": 0.53, "isotope": "87Sr", "quadrupole_coupling_size_MHz": 26.8, "highest_NQR_line_MHz": 4.36}, "Zn1": {"Vzz_1e21_V_per_m2": -9.0, "asymmetry": 0.2, "isotope": "67Zn", "quadrupole_coupling_size_MHz": 26.6, "highest_NQR_line_MHz": 7.9}, "Zn2": {"Vzz_1e21_V_per_m2": -1.51, "asymmetry": 0.4, "isotope": "67Zn", "quadrupole_coupling_size_MHz": 4.45, "highest_NQR_line_MHz": 1.3}, "Zn3": {"Vzz_1e21_V_per_m2": 0.97, "asymmetry": 0.46, "isotope": "67Zn", "quadrupole_coupling_size_MHz": 2.86, "highest_NQR_line_MHz": 0.825}, "Ga": {"Vzz_1e21_V_per_m2": -3.17, "asymmetry": 0.41, "Vzz_axis": "towards a neighbouring Zn", "isotope": "69Ga", "quadrupole_coupling_size_MHz": 13.1, "highest_NQR_line_MHz": 6.74}}}, "structure": {"cell": {"a": 6.103, "b": 6.132, "c": 8.706, "beta": 106.02}, "sites": [["Sr", "2e", 0.1196, 0.25, 0.4019], ["Sr", "2e", 0.751, 0.25, 0.9796], ["Zn", "2e", 0.3011, 0.25, 0.0849], ["Zn", "2e", 0.6916, 0.25, 0.5946], ["Zn", "4f", 0.424, 0.5364, 0.6896], ["Ga", "2e", 0.1509, 0.25, 0.7807]], "relaxed_in": "r²SCAN", "starting_structure": "a calculated one from the Alexandria database"}, "ground_state": {"method": "r²SCAN", "program": "dft", "energy_above_hull_meV_per_atom": 48, "magnetic_order": "none"}, "notes_on_the_results": {"notes": ["By Löwdin's projections, Ga's p orbital along the axis of Vzz holds 1.04 electrons, and the two across it 0.98 each on average. These counts move charge from anions to cations, so they compare only between sites with like neighbours, and to about 0.03 electron. In our tests an imbalance of under 0.2 electron followed the gradient poorly.", "At Sr1, Sr2, Zn1, Zn2 and Zn3, a coarser mesh of k-points may change the gradient by up to a quarter, or by 0.04 × 10²¹ V/m² where it is small."]}, "run_times": {"this_property": ["r²SCAN single point with electric field gradients, 2 runs (14 atoms): 28 s (280 k-points) and 38 s (616 k-points) on 16 vCPUs (Intel Xeon).", "r²SCAN single point (14 atoms, 280 k-points): 32 s on 16 vCPUs (Intel Xeon).", "Together these used 26 vCPU-minutes."]}}